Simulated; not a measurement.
{"formula": "SrCa(CO3)2", "space_group": "Pmc2_1", "property": "electronic permittivity and Born charges", "method": {"name": "HSE06 perturbation theory, with the ions held, on the structure from r²SCAN", "program": "dft", "known_error": "In our tests of HSE06 on 19 crystals without moments, the electronic permittivity was typically 2% from the measured one, and at worst 35% too low."}, "notes": ["The indices and the reflectance, at normal incidence, hold well below the gap and above the vibrations, and the polarisability is by Clausius and Mossotti's relation. A single permittivity is a mean over directions, and the single index and the reflectance follow from the mean electronic permittivity. The principal indices are listed lowest first, and the birefringence is their spread.", "Tensors have x along a and y in the plane of a and b, and a Born tensor is that of the atom at its site's listed position, with a row for each direction of the field. An element's sites are numbered in the structure's order.", "The structure's stability wasn't tested in HSE06.", "The remaining notes are on the crystal's structure and ground state.", "The gap in r²SCAN is typically 20 to 30% too narrow, by our tests."], "values": {"electronic_permittivity": 2.61, "refractive_index": 1.62, "principal_refractive_indices": [1.534, 1.648, 1.663], "birefringence": 0.129, "reflectance_below_the_gap": 0.055, "electronic_polarisability_Å3_per_formula_unit": 10.3, "electronic_permittivity_tensor": [[2.77, 0, 0], [0, 2.72, 0], [0, 0, 2.35]], "born_charges_e": [{"site": "Sr", "mean": 2.53, "tensor": [[2.54, 0, 0], [0, 2.51, -0.27], [0, 0.06, 2.53]]}, {"site": "Ca", "mean": 2.49, "tensor": [[2.48, 0, 0], [0, 2.61, -0.01], [0, 0, 2.37]]}, {"site": "C1", "mean": 2.28, "tensor": [[3.19, 0, 0], [0, 2.67, -1.24], [0, -1.21, 1.0]]}, {"site": "C2", "mean": 2.15, "tensor": [[3.1, 0, 0], [0, 2.75, -0.85], [0, -0.9, 0.59]]}, {"site": "O1", "mean": -1.54, "tensor": [[-1.04, 0, 0], [0, -2.23, 0.73], [0, 0.67, -1.37]]}, {"site": "O2", "mean": -1.55, "tensor": [[-1.32, 0, 0], [0, -2.42, -0.39], [0, -0.49, -0.91]]}, {"site": "O3", "mean": -1.63, "tensor": [[-2.32, 0.45, 0.29], [0.5, -1.42, -0.22], [0.28, -0.28, -1.16]]}, {"site": "O4", "mean": -1.54, "tensor": [[-2.16, 0.41, -0.21], [0.38, -1.52, 0.24], [-0.22, 0.24, -0.94]]}]}, "structure": {"cell": {"a": 5.246, "b": 6.393, "c": 7.343}, "sites": [["Sr", "2a", 0, 0.1115, 0], ["Ca", "2b", 0.5, 0.4823, 0.2947], ["C", "2a", 0, 0.4139, 0.5835], ["C", "2b", 0.5, 0.0383, 0.3222], ["O", "2a", 0, 0.2436, 0.6702], ["O", "2b", 0.5, 0.1504, 0.881], ["O", "4c", 0.211, 0.4923, 0.041], ["O", "4c", 0.2884, 0.1372, 0.2967]], "relaxed_in": "r²SCAN", "starting_structure": "a calculated one from the Materials Project"}, "ground_state": {"method": "r²SCAN", "program": "dft", "energy_above_hull_meV_per_atom": 3, "magnetic_order": "none"}, "run_times": {"this_property": ["HSE06 single point (20 atoms, 12 k-points): 13 s on 16 vCPUs (AMD EPYC).", "HSE06 DFPT permittivity and Born charges with their ground state (20 atoms, 12 k-points): 3.2 min on 16 vCPUs (AMD EPYC).", "Together these used 55 vCPU-minutes."]}}